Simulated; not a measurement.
{"material": "amorphous Al₇₂Zr₂₈ oxynitride with 11% N", "family": "amorphous high-κ oxides", "design": {"base": "Al", "second": "Zr", "second_percent": 28, "third": null, "third_percent": 0, "fourth": null, "fourth_percent": 0, "nitrogen": 11}, "nominal_atomic_percent": {"Al": 28.19, "N": 6.69, "O": 54.16, "Zr": 10.96}, "method": "One cell of this glass, which learned potentials quenched from the melt and DFT then relaxed. One cell's values scatter about the glass's. Springs kept the hot anions from pairing. So fast a quench leaves more disorder than a real glass has, and the composition may really crystallise or unmix. VASP then calculated the cells in r²SCAN+rVV10 at one k-point, without spin. A cell counts as relaxed if no force is over 0.15 eV/Å. A learned potential proposes how the ions follow a strain or a field, and directions in which it slides are pinned. That can leave one cell's modulus a fifth too high. The moduli are Voigt's averages, an upper bound. Neighbours are counted within 1.32 times the cation's usual distance to its three nearest anions, and their means are over the cations. The mean bond length averages each kind of bond's median. The formation energy is from the elements' crystals and molecules, whose runs had their own cutoff and k-meshes, with no correction. The electrons' responses are plain r²SCAN's. The spectrum is of independent electrons on a finer mesh, with the empty bands raised by HSE06's shift. Tauc's line is fitted where α is 30,000 to 200,000 per cm, and no gap is given where it ends well below the cells' lowest transitions. The index is at 633 nm, from ε∞ in a finite field, with that spectrum's dispersion.", "check_against_measurements": {"summary": "Against measurements on dense films and bulk glasses of oxides and oxynitrides, this method's mean error, and its root-mean-square error in a change, were: density 1% low and 5% (45 cases); Young's modulus 18% low and 21% (29 cases); index 1% high and 3% (34 cases); dielectric constant κ 3% low and 37% (76 cases); Tauc gap 13% low and 23% (31 cases, and 1 with no value). Over amorphous materials of all sorts, they were 1% high and 2% for 50 bond lengths, and 1% high and 13% for 53 coordination numbers. No formation energy or thermal conductivity was compared.", "properties": {"density": {"bar": "met", "least_change_taken_as_resolved": "12%"}, "Young's modulus": {"bar": "missed, with an error in a change of 21% (23% among films), against a bar of 11% and 64% for predicting no change", "least_change_taken_as_resolved": "26%"}, "refractive index": {"bar": "missed, with an error in a change of 4.1% among films, against a bar of 3.5% and 19% for predicting no change", "least_change_taken_as_resolved": "7%"}, "dielectric constant κ": {"bar": "missed, with an error in a change of 37% (45% among films), against a bar of 15% and 90% for predicting no change", "least_change_taken_as_resolved": "57%"}, "Tauc gap": {"bar": "missed, with an error in a change of 23%, against a bar of 9% and 39% for predicting no change", "least_change_taken_as_resolved": "26%"}, "mean bond length": {"bar": "missed, with an error in a change of 2.7% among films, against a bar of 2% and 22% for predicting no change", "least_change_taken_as_resolved": "4%"}, "mean coordination number": {"bar": "missed, with an error in a change of 13% (15% among films), against a bar of 10% and 69% for predicting no change", "least_change_taken_as_resolved": "17%"}}}, "atoms_in_the_cell": {"Al": 29, "N": 7, "O": 55, "Zr": 11}, "density_g_per_cm3": 3.923, "youngs_modulus_gpa": 134.564, "mean_coordination": 5.025, "mean_bond_length_angstrom": 1.933, "formation_energy_ev_per_atom": -3.095, "static_dielectric_constant": 12.947, "refractive_index": 1.906, "tauc_gap_ev": 4.499, "bulk_modulus_gpa": 112.746, "shear_modulus_gpa": 51.712, "electronic_dielectric_constant": 3.532, "hse06_gap_between_levels_at_gamma_ev": 4.681, "failures": [], "structure_from_the_learned_potential": {"cubic_cell_side_angstrom": 10.55, "positions_angstrom": {"Al": [[0.417, 10.034, 5.229], [3.725, 9.486, 1.996], [9.309, 8.228, 1.15], [4.452, 8.661, 6.399], [5.068, 5.136, 6.748], [5.642, 6.175, 4.215], [1.256, 7.461, 2.794], [3.115, 0.639, 5.152], [1.122, 5.518, 0.874], [3.177, 1.931, 2.387], [8.281, 1.721, 8.575], [1.768, 4.691, 3.674], [6.879, 8.542, 4.625], [0.313, 4.436, 5.993], [9.014, 8.66, 6.752], [1.394, 7.448, 5.64], [1.244, 10.182, 2.817], [3.294, 7.286, 8.168], [4.781, 9.59, 9.492], [8.561, 0.709, 1.269], [9.734, 4.617, 8.777], [3.206, 1.304, 9.821], [7.813, 3.905, 4.776], [10.057, 2.231, 3.723], [8.17, 0.811, 5.681], [7.907, 5.938, 6.602], [6.109, 0.687, 3.146], [0.828, 1.483, 7.517], [4.491, 3.373, 4.409]], "N": [[1.9, 7.821, 9.176], [2.221, 5.927, 2.37], [3.58, 10.187, 0.245], [10.223, 6.931, 2.069], [4.906, 8.257, 8.175], [2.9, 0.314, 3.277], [1.087, 8.629, 4.248]], "O": [[7.123, 1.458, 1.937], [6.884, 7.364, 3.296], [0.097, 7.994, 6.778], [2.514, 5.154, 10.36], [1.288, 3.11, 6.867], [9.651, 1.323, 7.473], [2.963, 3.406, 3.397], [0.188, 4.109, 1.455], [8.339, 3.553, 8.559], [7.634, 4.208, 0.486], [5.323, 7.779, 5.146], [9.581, 1.985, 2.064], [0.608, 0.214, 1.228], [4.36, 5.063, 5.116], [0.502, 5.342, 7.684], [3.937, 2.174, 5.609], [5.6, 3.58, 7.334], [0.222, 0.636, 3.912], [5.63, 6.511, 10.477], [6.786, 5.355, 5.336], [6.368, 5.902, 7.748], [5.092, 3.887, 0.5], [9.045, 1.259, 10.196], [8.496, 8.643, 8.382], [9.066, 4.708, 5.907], [8.715, 6.147, 8.227], [1.602, 0.399, 6.205], [9.289, 10.004, 5.725], [4.298, 0.444, 8.571], [8.667, 2.247, 4.812], [7.146, 1.04, 7.069], [3.498, 2.734, 8.765], [10.284, 5.742, 10.173], [4.891, 2.005, 2.737], [3.626, 5.558, 7.797], [0.419, 3.348, 9.351], [2.474, 2.179, 0.778], [6.467, 1.994, 9.236], [8.341, 9.558, 1.733], [10.25, 8.69, 10.321], [8.004, 7.138, 0.533], [8.109, 4.397, 3.063], [1.504, 0.815, 9.152], [1.966, 8.78, 1.799], [5.327, 5.18, 2.731], [4.344, 7.718, 1.759], [1.325, 5.739, 5.134], [7.888, 7.686, 5.878], [0.421, 3.629, 4.264], [2.882, 7.835, 6.483], [6.331, 9.18, 10.227], [4.441, 10.331, 5.952], [7.012, 10.38, 4.522], [5.452, 9.767, 2.489], [6.278, 3.051, 4.312]], "Zr": [[4.107, 5.71, 1.128], [6.436, 3.439, 2.048], [9.008, 5.348, 1.537], [10.459, 7.352, 8.808], [5.19, 1.601, 7.263], [6.857, 7.486, 9.028], [6.38, 3.92, 9.345], [0.329, 2.169, 0.456], [1.607, 9.522, 10.319], [2.214, 4.192, 8.506], [6.329, 8.143, 1.46]]}}, "structure_relaxed_by_dft": {"cubic_cell_side_angstrom": 10.537, "positions_angstrom": {"Al": [[0.413, 10.017, 5.23], [3.726, 9.475, 2.004], [9.301, 8.22, 1.139], [4.448, 8.65, 6.385], [5.066, 5.133, 6.734], [5.636, 6.167, 4.205], [1.258, 7.45, 2.797], [3.104, 0.638, 5.138], [1.11, 5.54, 0.87], [3.178, 1.924, 2.375], [8.263, 1.707, 8.569], [1.761, 4.683, 3.658], [6.878, 8.535, 4.609], [0.317, 4.426, 5.979], [8.998, 8.647, 6.744], [1.389, 7.438, 5.632], [1.239, 10.163, 2.82], [3.295, 7.277, 8.16], [4.778, 9.587, 9.48], [8.557, 0.705, 1.269], [9.717, 4.61, 8.756], [3.209, 1.309, 9.805], [7.799, 3.892, 4.779], [10.041, 2.225, 3.723], [8.17, 0.813, 5.699], [7.893, 5.935, 6.589], [6.107, 0.69, 3.156], [0.825, 1.474, 7.506], [4.48, 3.375, 4.398]], "N": [[1.899, 7.801, 9.179], [2.228, 5.925, 2.366], [3.582, 10.187, 0.255], [10.23, 6.917, 2.037], [4.904, 8.251, 8.166], [2.904, 0.308, 3.269], [1.085, 8.623, 4.238]], "O": [[7.127, 1.457, 1.946], [6.897, 7.344, 3.288], [0.095, 7.977, 6.768], [2.501, 5.147, 10.349], [1.275, 3.097, 6.861], [9.63, 1.303, 7.458], [2.964, 3.406, 3.372], [0.193, 4.118, 1.462], [8.324, 3.54, 8.544], [7.623, 4.212, 0.484], [5.315, 7.772, 5.122], [9.573, 1.99, 2.062], [0.591, 0.207, 1.235], [4.347, 5.061, 5.106], [0.511, 5.332, 7.665], [3.915, 2.178, 5.591], [5.59, 3.576, 7.321], [0.229, 0.639, 3.915], [5.625, 6.512, 10.475], [6.768, 5.338, 5.333], [6.357, 5.908, 7.731], [5.076, 3.882, 0.495], [9.033, 1.262, 10.184], [8.49, 8.639, 8.378], [9.055, 4.699, 5.899], [8.706, 6.137, 8.209], [1.601, 0.39, 6.204], [9.27, 9.98, 5.706], [4.285, 0.443, 8.559], [8.658, 2.244, 4.816], [7.125, 1.041, 7.072], [3.505, 2.737, 8.744], [10.266, 5.731, 10.146], [4.891, 1.998, 2.718], [3.632, 5.552, 7.79], [0.408, 3.345, 9.338], [2.466, 2.174, 0.772], [6.46, 1.979, 9.253], [8.333, 9.543, 1.739], [10.239, 8.694, 10.301], [7.998, 7.141, 0.514], [8.101, 4.382, 3.071], [1.505, 0.821, 9.132], [1.968, 8.766, 1.799], [5.328, 5.166, 2.732], [4.338, 7.71, 1.768], [1.318, 5.733, 5.116], [7.87, 7.673, 5.874], [0.431, 3.612, 4.263], [2.878, 7.822, 6.474], [6.325, 9.177, 10.212], [4.431, 10.323, 5.943], [7.004, 10.373, 4.528], [5.453, 9.754, 2.496], [6.264, 3.034, 4.309]], "Zr": [[4.093, 5.697, 1.135], [6.428, 3.429, 2.042], [8.994, 5.331, 1.545], [10.437, 7.348, 8.802], [5.16, 1.598, 7.239], [6.856, 7.471, 9.027], [6.362, 3.898, 9.327], [0.331, 2.177, 0.458], [1.613, 9.515, 10.318], [2.213, 4.198, 8.495], [6.325, 8.139, 1.456]]}}, "run_times": ["melt and quench on the learned potential PET-MAD-S 1.6 (with VASP's single points, to correct its pressure), 6 runs (97 to 102 atoms): 4,695 to 5,170 s each on 4 vCPUs (Intel Xeon).", "r²SCAN+rVV10 relaxation in VASP, 6 runs (97 to 102 atoms): 161 to 334 s each on 16 vCPUs (AMD EPYC, Intel Xeon).", "r²SCAN response to a field in VASP, 4 runs (97 to 102 atoms): 630 to 1,302 s each on 16 vCPUs (AMD EPYC).", "r²SCAN+rVV10 force constants in VASP, 4 runs (97 to 102 atoms): 413 to 634 s each on 16 vCPUs (AMD EPYC, Intel Xeon).", "r²SCAN+rVV10 elastic constants in VASP, 6 runs (97 to 102 atoms): 449 to 1,032 s each on 16 vCPUs (AMD EPYC).", "HSE06 levels in VASP, 4 runs (97 to 102 atoms): 142 to 174 s each on 16 vCPUs (AMD EPYC).", "r²SCAN optical spectrum in VASP, 4 runs (97 to 102 atoms): 457 to 617 s each on 16 vCPUs (AMD EPYC)."]}